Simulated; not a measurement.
{"formula": "SrZn2Al5", "space_group": "Immm", "property": "orbital make-up of the electronic states", "method": {"name": "r²SCAN, with Löwdin's projections of the states", "program": "our DFT code", "known_error": "In our tests on 61 crystals, our DFT code and VASP agreed within 0.05 eV on a centre and 1 point on a share nine times in ten, but another choice of orbitals often changes a share by 10 to 60% of itself, and typically moves a centre by 0.1 eV, or by 0.3 for an early metal's d and 0.7 for a metal's p."}, "notes": ["Our DFT code projects the states on free atoms' orbitals, made orthogonal by Löwdin's method, and our own script averages over energy, so counts and shares are approximate.", "A shell's centre is the mean energy of the middle 80% of its filled states, over all its element's atoms, and its marks are the means around their 10% and 90% points. Its count includes its share of the bonds, so a formally empty shell has one too.", "In our tests against measurement (in arXiv:1505.05245 and arXiv:2007.11150), r²SCAN put the d states of Zn and Cd 1.6 to 3.2 eV too high.", "Energies are from the Fermi level, and states are counted down to −17 eV. A shell may have gaps between its marks, so its centre is a mean and needn't be a level. Weight in a distant band can pull a mark far out, and the centre too.", "Densities of states are of both spins, and are converged to about 5%, except beside narrow peaks and in dips. Those at the Fermi level are averaged over about 0.1 eV, so beside a steep edge they take in its tail.", "The empty d shell of Sr is projected on for the shares, and not for the counts.", "The d shell of Sr is wide enough to take in part of the neighbours' states, so its weight at the Fermi level can be too high."], "caution": "Some of these results are doubtful; see the notes after them.", "values": {"filled_shells": {"Zn 3d": {"electrons_per_atom": 9.9, "centre_eV": -8.34, "lower_mark_eV": -8.5, "upper_mark_eV": -8.1}, "Al 3p": {"electrons_per_atom": 2.5, "centre_eV": -3.92, "lower_mark_eV": -8.3, "upper_mark_eV": -1.1}}, "states_at_the_fermi_level_per_eV_per_atom": 0.24, "mean_states_per_eV_per_atom_in_ranges_from_the_fermi_level": {"−1.5 to 0 eV": 0.25, "−0.3 to 0 eV": 0.19, "0 to 0.3 eV": 0.31, "0 to 1.5 eV": 0.47}, "shares_at_the_fermi_level_percent": {"Al 3p": 41, "Sr 4d": 9, "Zn 3d": 1, "the rest": 48}, "states_at_the_fermi_level_per_eV_per_atom_of_its_element": {"Sr 4d": 0.18, "Zn 3d": 0.009, "Al 3p": 0.16}}, "structure": {"cell": {"a": 4.171, "b": 7.317, "c": 10.003}, "sites": [["Sr", "2a", 0, 0, 0], ["Zn", "4j", 0.5, 0, 0.247], ["Al", "2d", 0.5, 0, 0.5], ["Al", "8l", 0, 0.1833, 0.3578]], "relaxed_in": "r²SCAN", "starting_structure": "a calculated one from the Alexandria database"}, "ground_state": {"method": "r²SCAN", "program": "our DFT code", "energy_above_hull_meV_per_atom": 41, "magnetic_order": "none"}, "notes_on_the_results": {"notes": ["Within 1.5 eV of the Fermi level the density of states, per eV and atom and averaged over about 0.1 eV, is highest (0.56) at +0.50 eV. Within 1.5 eV of the Fermi level it is lowest (0.19) at −0.20 eV.", "The rest of the states lies in shells that aren't named, such as most elements' outer s, or in no orbital, as between the atoms. At the Fermi level it is so large that the named shells are a poor description. Most metals' empty p shells aren't projected on, so their neighbours' counts and shares take in part of that weight."]}, "run_times": {"this_property": ["Our DFT code, r²SCAN single point with density of states, 2 runs (8 atoms, 10×10×10 k-mesh, 18×18×18 k-mesh for the density of states): 18 to 28 s each on 16 vCPUs (AMD EPYC).", "Of these, the runs added for the analysis of the shells (methods run: r²SCAN) used 4.8 vCPU-minutes.", "Of these, the runs added for the analysis of the Fermi level (methods run: r²SCAN) used 7.5 vCPU-minutes.", "A calculation may also rest on runs that weren't added for it."]}}